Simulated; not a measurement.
{"formula": "Mn2ZrF8", "space_group": "I-4", "property": "Bader charges", "method": {"name": "r²SCAN+U (U = 1.7 eV on Mn), with Bader's analysis of the density", "program": "our DFT code", "known_error": "In our tests on over 100 crystals, our DFT code's and VASP's mean charges of an element differed by 0.01 e in the median, and by about 0.3 e at most, in perchlorates, where our DFT code's match a calculation with all the electrons."}, "notes": ["A Bader charge is not an oxidation state: in a salt it's usually smaller, and in an alloy it also counts how the atoms share the space.", "Our own script averages the atoms' charges, and gives any maximum of the density on a bond between two like atoms of a non-metal or metalloid to those atoms.", "The remaining notes are on the crystal's structure and ground state.", "In our tests on five chlorides and bromides, the gap in r²SCAN with a U was up to 1.5 eV too narrow. We have tested no fluoride, whose gap may be several eV too narrow.", "r²SCAN+U can choose the wrong magnetic order, or give one to a crystal that really has none."], "structure": {"cell": {"a": 4.996, "c": 10.87}, "sites": [["Mn", "4e", 0, 0, 0.3229], ["Zr", "2a", 0, 0, 0], ["F", "8g", 0.182, 0.189, 0.1682], ["F", "8g", 0.2241, 0.7627, 0.5612]], "relaxed_in": "r²SCAN+U (U = 1.7 eV on Mn)", "starting_structure": "a calculated one from the Open Quantum Materials Database"}, "values": {"mean_charges_e": {"Mn": 1.69, "Zr": 2.9, "F": -0.78}, "mean_basin_volumes_Å3": {"Mn": 10.1, "Zr": 9.3, "F": 13.3}}, "ground_state": {"method": "r²SCAN+U", "program": "our DFT code", "energy_above_hull_meV_per_atom": 0, "magnetic_order": "antiferromagnetic"}, "notes_on_the_results": {"notes": ["The remaining notes are on the crystal's structure and ground state.", "The crystal's structure is within 0.1 Å of space group I-42m."]}, "run_times": {"this_property": ["Our DFT code, r²SCAN+U single point with Bader charges (22 atoms, 144 k-points, spin-polarised): 28 s on 16 vCPUs (AMD EPYC)."]}}